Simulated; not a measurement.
{"material": "amorphous As₅Se₆₈S₂₇", "nominal_atomic_percent": {"As": 5.0, "S": 27.0, "Se": 68.0}, "how_its_cells_were_made": "A learned potential (a NEP) cooled 6 melts of about 100 atoms (starting temperature 1200 K) at 0.7 K/ps, under 0.3 GPa, and another, PET-MAD, annealed them. VASP, in r²SCAN+rVV10 without spin, then relaxed each glass's atoms and volume at 0 K. The melts were cooled under a load, which was chosen to bring six trial glasses near their measured densities. So fast a quench leaves more disorder than a real glass has, and the composition may really crystallise or unmix.", "cell": "Number 6 of 6. One cell's values scatter about the glass's.", "atoms_in_the_cell": {"As": 6, "S": 27, "Se": 69}, "structure": {"method": "A learned potential's quench, last relaxed in r²SCAN+rVV10 by our DFT code.", "cubic_cell_side_angstrom": 14.509, "positions_angstrom": {"As": [[0.82, 8.84, 10.01], [7.42, 12.13, 8.01], [9.62, 10.64, 1.56], [1.76, 0.55, 5.29], [6.95, 9.25, 0.48], [3.03, 1.31, 0.21]], "S": [[8.77, 7.03, 10.86], [9.01, 10.35, 3.7], [1.26, 13.53, 8.46], [0.56, 0.55, 7.28], [8.67, 2.01, 9.74], [1.82, 4.5, 3.17], [3.62, 12.31, 4.31], [5.6, 6.39, 9.43], [7.52, 0.5, 6.23], [6.69, 9.23, 11.31], [7.39, 9.93, 7.49], [7.28, 3.66, 7.04], [9.97, 1.31, 8.3], [12.91, 1.88, 9.55], [3.79, 1.48, 2.38], [2.0, 5.4, 9.58], [1.83, 6.44, 2.62], [14.22, 12.25, 8.84], [11.15, 8.66, 7.48], [7.31, 0.48, 9.88], [12.63, 0.62, 13.32], [11.48, 0.42, 9.38], [10.3, 7.01, 1.06], [7.27, 1.92, 2.25], [13.5, 11.82, 12.99], [10.52, 10.52, 7.01], [5.54, 0.54, 5.7]], "Se": [[3.28, 6.26, 6.03], [14.36, 1.12, 3.95], [11.16, 6.2, 4.46], [12.42, 4.3, 1.9], [7.74, 6.67, 8.94], [11.42, 11.1, 12.7], [11.37, 2.23, 2.57], [0.08, 6.24, 10.29], [5.69, 0.37, 2.3], [2.51, 8.64, 11.74], [11.23, 13.38, 3.19], [6.06, 6.6, 13.2], [10.13, 2.58, 4.46], [0.01, 6.0, 6.5], [13.63, 13.72, 11.91], [0.24, 8.13, 5.41], [1.47, 12.84, 4.43], [4.78, 7.47, 4.69], [13.75, 3.2, 4.92], [9.34, 6.36, 2.89], [6.75, 10.27, 3.61], [4.33, 14.1, 7.29], [10.98, 4.75, 10.03], [5.33, 9.53, 8.33], [6.89, 7.05, 5.62], [9.35, 12.15, 9.49], [7.13, 4.73, 5.15], [4.89, 8.34, 14.26], [8.28, 12.96, 5.9], [6.64, 2.57, 13.3], [2.13, 8.99, 8.19], [14.37, 7.32, 3.26], [1.37, 7.18, 13.2], [6.71, 5.28, 0.53], [12.4, 3.28, 11.19], [8.26, 1.78, 0.26], [4.49, 0.69, 11.14], [5.24, 3.18, 7.86], [1.53, 3.27, 9.37], [3.5, 3.88, 14.09], [5.25, 10.74, 10.4], [0.86, 2.4, 0.44], [7.93, 10.12, 12.84], [10.15, 6.94, 6.44], [14.06, 10.75, 7.2], [8.12, 13.36, 11.13], [11.9, 2.69, 6.18], [2.86, 12.18, 13.31], [9.76, 13.05, 1.4], [5.16, 11.97, 13.14], [13.11, 6.13, 8.3], [11.73, 9.42, 11.13], [13.92, 8.22, 13.98], [12.95, 12.13, 2.23], [12.24, 11.45, 5.89], [9.24, 5.05, 11.67], [2.5, 13.3, 0.75], [13.77, 0.68, 0.68], [2.2, 0.56, 11.7], [12.14, 7.58, 12.58], [4.6, 4.7, 1.42], [3.24, 4.2, 5.01], [5.41, 4.25, 9.95], [11.87, 10.04, 2.27], [1.35, 2.75, 11.73], [6.13, 11.25, 1.52], [5.62, 0.31, 13.17], [4.21, 11.87, 6.37], [11.14, 5.1, 0.14]]}}, "density": {"method": "The volume that VASP's r²SCAN+rVV10 gave after the learned potential's quench.", "known_error": "It was about 4% under the measured density in 32 chalcogenide glasses and films.", "g_per_cm3": 3.68}, "thermal_conductivity": {"method": "Calculated by the harmonic theory of Allen and Feldman, in r²SCAN+rVV10 without spin, by our plane-wave PAW DFT code. That relaxed the cell's atoms again at its volume, to 0.003 eV/Å, and found its force constants by perturbation theory, at 300 eV and Γ. They were interpolated to 4×4×4 wavevectors. The long-ranged forces of the Born charges are left out in this cell, where the filled and empty levels at that k-point, which may be a defect's, lie within 0.5 eV, and the levels there are smeared by 0.05 eV. A mode's diffusivity sums its couplings to the others by the heat flux, and we gave that sum's delta function a Gaussian's standard deviation of 0.4 meV, which is four spacings of the lower half of the modes. The modes have Bose–Einstein statistics, and the structure is frozen at every temperature. Anharmonicity, the long free paths of sound waves, any electrons' heat and a film's interfaces are left out.", "known_error": "It usually reads low, and it failed its check on changes. For about 35 chalcogenide glasses and films at room temperature, it gave a median of about 0.75 of the measured value, and 0.6 to 1.15 for eight in ten. Most bulk selenides read about 0.7, as did Ge₂Sb₂Te₅, the best-measured film, while one laboratory's films and two Te-rich glasses mostly read high. It followed the changes among bulk Ge–Ga–Se glasses, but among like tellurides it did worse than assuming none. Other temperatures are unchecked, and many such glasses soften or crystallise below 600 K.", "cautions": ["Some of these results are doubtful; see the notes after them."], "at_300_k_w_per_m_k": 0.11, "along_x_y_and_z_at_300_k_w_per_m_k": [0.107, 0.12, 0.103], "by_temperature_w_per_m_k": {"100 K": 0.104, "150 K": 0.107, "200 K": 0.109, "250 K": 0.11, "300 K": 0.11, "400 K": 0.111, "500 K": 0.111, "600 K": 0.111}, "notes_on_the_results": {"cautions": ["In this cell, some interpolated modes away from Γ are imaginary, and are left out.", "In this cell, halving or doubling the Gaussian changes the value at 100 K by 10%."]}}, "run_times": ["r²SCAN+rVV10 relaxation, perturbation theory and Allen–Feldman sums in our DFT code (102 atoms): 1,201 s on 16 vCPUs (AMD EPYC)."]}